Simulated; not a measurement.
{"material": "amorphous Sb₅₂Te₄₈", "family": "infrared chalcogenide glasses", "design": {"base": "Sb", "second": "Te", "second_percent": 48, "third": null, "third_percent": 0, "fourth": null, "fourth_percent": 0}, "nominal_atomic_percent": {"Sb": 52.0, "Te": 48.0}, "method": "One cell of this glass, which learned potentials quenched from the melt and DFT then relaxed. One cell's values scatter about the glass's. The melts were cooled under a load, which was chosen to bring six trial glasses near their measured densities. So fast a quench leaves more disorder than a real glass has, and the composition may really crystallise or unmix. VASP then calculated the cells in r²SCAN+rVV10 at one k-point, without spin. A cell counts as relaxed if no force is over 0.15 eV/Å. A learned potential proposes how the ions follow a strain or a field, and directions in which it slides are pinned. That can leave one cell's modulus a fifth too high. The moduli are Voigt's averages, an upper bound. Neighbours are counted within 0.4 Å of the sum of their covalent radii but not across four-membered rings, and their means are over the atoms. The mean bond length averages each kind of bond's median. The formation energy is from the elements' crystals and molecules, whose runs had their own cutoff and k-meshes, with no correction. The electrons' responses are plain r²SCAN's. The spectrum is of independent electrons on a finer mesh, with the empty bands raised by HSE06's shift. Tauc's line is fitted where α is 100,000 to 400,000 per cm. The index is at 1550 nm, from that spectrum alone. The index leaves out the defects' absorption, below the Tauc gap or under 0.25 eV in r²SCAN. A nearly gapless cell's index can be a fifth from the others'.", "check_against_measurements": {"summary": "Against measurements on chalcogenide films and glasses, this method's mean error, and its root-mean-square error in a change, were: density 3% low and 4% (32 cases, and 1 with no value); Young's modulus 14% low and 20% (32 cases); index 7% high and 11% (18 cases); dielectric constant κ 4% high and 24% (8 cases, and 2 with no value); Tauc gap 22% low and 29% (27 cases). Over amorphous materials of all sorts, they were 1% high and 2% for 50 bond lengths, and 1% high and 13% for 53 coordination numbers. Between like materials the Tauc gap did no better than predicting no change. There were too few cases to judge dielectric constant κ. No formation energy or thermal conductivity was compared.", "properties": {"density": {"bar": "met", "least_change_taken_as_resolved": "10%"}, "Young's modulus": {"bar": "missed, with an error in a change of 20%, against a bar of 13% and 44% for predicting no change", "least_change_taken_as_resolved": "22%"}, "refractive index": {"bar": "missed, with an error in a change of 11%, against a bar of 3.5% and 22% for predicting no change", "least_change_taken_as_resolved": "13%"}, "mean bond length": {"bar": "missed, with an error in a change of 2.7% among films, against a bar of 2% and 22% for predicting no change", "least_change_taken_as_resolved": "4%"}, "mean coordination number": {"bar": "missed, with an error in a change of 13% (15% among films), against a bar of 10% and 69% for predicting no change", "least_change_taken_as_resolved": "17%"}}, "failed": {"Tauc gap, between like materials": "an error in a change of 29%, against a bar of 9% and 24% for predicting no change"}}, "atoms_in_the_cell": {"Sb": 52, "Te": 48}, "density_g_per_cm3": 5.971, "youngs_modulus_gpa": 24.916, "mean_coordination": 2.76, "mean_bond_length_angstrom": 2.912, "formation_energy_ev_per_atom": 0.024, "bulk_modulus_gpa": 18.779, "shear_modulus_gpa": 9.741, "failures": [], "structure_from_the_learned_potential": {"cubic_cell_side_angstrom": 14.902, "positions_angstrom": {"Sb": [[10.054, 5.7, 0.156], [13.508, 6.127, 0.551], [8.178, 10.828, 7.805], [11.446, 1.691, 4.847], [8.67, 9.408, 3.5], [14.887, 7.122, 9.325], [8.996, 0.121, 3.317], [0.797, 1.927, 3.553], [2.312, 8.211, 0.963], [6.942, 14.679, 7.201], [2.901, 7.467, 11.389], [4.421, 8.047, 7.393], [4.944, 1.363, 3.642], [13.023, 1.11, 8.987], [0.068, 7.461, 13.14], [14.336, 10.038, 0.192], [10.308, 11.649, 14.602], [2.099, 7.45, 5.759], [7.299, 1.791, 0.029], [0.859, 12.003, 6.647], [5.649, 3.582, 7.129], [11.341, 0.426, 14.263], [3.45, 13.099, 3.478], [0.919, 11.355, 11.537], [4.81, 13.368, 13.684], [12.063, 12.113, 7.271], [12.098, 4.14, 3.458], [13.996, 1.56, 6.269], [2.877, 9.788, 13.116], [5.955, 5.268, 14.152], [11.622, 9.339, 0.793], [7.118, 4.91, 10.431], [14.789, 12.651, 13.906], [3.096, 1.396, 0.089], [12.525, 6.361, 7.698], [11.1, 7.777, 13.35], [12.788, 9.288, 4.068], [4.334, 13.663, 7.995], [9.908, 3.197, 6.762], [14.34, 3.397, 14.634], [9.892, 13.863, 10.103], [14.3, 11.399, 2.776], [0.957, 1.1, 13.071], [7.918, 4.418, 3.422], [1.674, 3.445, 11.445], [7.452, 1.955, 5.007], [6.292, 0.919, 11.101], [8.475, 6.611, 8.432], [6.769, 9.184, 14.359], [10.69, 11.276, 4.385], [3.756, 5.715, 4.07], [6.056, 10.741, 3.782]], "Te": [[7.763, 7.003, 1.201], [4.364, 1.469, 9.037], [11.731, 3.873, 8.937], [5.845, 7.193, 12.028], [10.363, 14.649, 7.392], [4.997, 10.711, 6.433], [14.123, 5.192, 11.362], [10.499, 11.078, 9.651], [10.838, 7.453, 9.745], [1.404, 14.444, 2.039], [4.488, 5.216, 9.164], [3.407, 11.836, 0.673], [14.21, 4.473, 5.341], [7.826, 11.275, 1.107], [12.017, 2.771, 12.853], [6.953, 8.79, 9.37], [3.29, 3.149, 5.6], [9.623, 8.967, 6.251], [1.93, 10.675, 4.011], [8.534, 4.263, 13.149], [6.315, 6.049, 5.355], [2.841, 14.139, 11.743], [8.941, 9.459, 12.543], [2.452, 14.458, 6.066], [5.221, 11.046, 12.027], [6.519, 14.52, 1.776], [1.536, 5.386, 7.63], [2.772, 5.921, 14.201], [8.749, 14.646, 13.314], [0.413, 6.716, 2.652], [12.411, 13.245, 12.512], [8.31, 2.263, 9.677], [13.581, 9.434, 11.479], [4.768, 8.143, 2.449], [11.459, 12.99, 2.04], [13.757, 9.598, 6.773], [13.383, 1.713, 1.858], [9.669, 2.39, 1.529], [7.733, 12.875, 5.15], [5.514, 3.604, 1.934], [0.859, 2.004, 9.13], [10.221, 5.597, 5.235], [14.142, 13.078, 9.043], [1.964, 3.64, 1.556], [4.66, 2.973, 12.785], [13.814, 13.486, 5.196], [7.134, 13.146, 9.872], [2.816, 9.493, 9.166]]}}, "structure_relaxed_by_dft": {"cubic_cell_side_angstrom": 15.131, "positions_angstrom": {"Sb": [[10.279, 5.463, 0.157], [13.701, 6.096, 1.083], [8.252, 10.96, 7.92], [11.535, 1.646, 4.883], [8.788, 9.667, 3.536], [15.118, 6.969, 9.56], [9.007, 0.116, 3.456], [0.934, 1.649, 3.287], [2.412, 8.4, 1.285], [6.862, 14.92, 7.24], [3.054, 7.585, 11.517], [4.692, 8.017, 7.582], [5.034, 1.439, 3.599], [13.11, 1.196, 8.915], [15.007, 8.095, 13.474], [14.374, 10.19, 0.228], [10.691, 11.548, 14.935], [2.263, 7.429, 6.066], [7.474, 1.711, 15.05], [0.865, 12.339, 6.705], [5.676, 3.532, 7.351], [11.532, 0.462, 14.458], [3.566, 13.069, 3.165], [0.787, 11.454, 11.542], [4.947, 13.615, 14.071], [12.223, 12.246, 7.469], [12.31, 4.033, 3.273], [14.121, 1.636, 6.199], [2.349, 9.712, 13.305], [6.078, 5.475, 14.489], [11.775, 9.164, 0.963], [7.051, 5.085, 10.621], [14.853, 12.737, 13.931], [3.373, 1.842, 14.951], [12.683, 6.653, 7.956], [11.411, 7.627, 13.715], [12.961, 9.536, 4.232], [4.188, 14.067, 8.212], [10.109, 3.484, 6.64], [14.595, 3.597, 14.948], [10.021, 14.065, 10.198], [14.456, 11.737, 2.917], [1.065, 1.266, 13.298], [7.984, 4.499, 3.375], [1.537, 3.404, 11.278], [7.473, 2.05, 5.061], [6.359, 1.01, 11.265], [8.656, 6.762, 8.703], [6.967, 9.521, 14.604], [10.795, 11.484, 4.538], [3.845, 5.727, 4.279], [6.024, 10.794, 3.853]], "Te": [[8.139, 6.969, 1.268], [4.208, 1.53, 9.359], [11.857, 4.033, 8.869], [5.847, 7.435, 12.354], [10.485, 14.826, 7.5], [5.229, 10.712, 6.542], [14.292, 4.967, 11.454], [10.607, 11.301, 9.851], [10.995, 7.523, 10.09], [1.576, 14.51, 1.704], [4.438, 5.314, 9.278], [3.754, 11.666, 0.632], [14.333, 4.413, 5.316], [8.201, 11.535, 1.151], [12.143, 2.958, 13.296], [7.203, 8.966, 9.653], [3.392, 3.146, 5.722], [9.68, 9.088, 6.367], [1.91, 10.901, 4.1], [8.57, 4.387, 13.301], [6.447, 5.976, 5.484], [2.862, 14.285, 12.16], [9.235, 9.286, 12.86], [2.504, 14.704, 6.082], [6.225, 11.583, 12.547], [6.623, 14.765, 1.798], [1.418, 5.226, 7.692], [2.817, 6.227, 14.669], [8.952, 14.959, 13.402], [0.475, 6.883, 2.962], [12.793, 13.953, 12.425], [8.187, 2.501, 9.707], [13.743, 9.595, 11.364], [4.954, 8.171, 2.728], [11.61, 13.082, 2.127], [14.003, 9.806, 6.878], [13.654, 1.649, 1.811], [9.668, 2.347, 1.576], [7.626, 13.106, 5.242], [5.559, 3.693, 1.932], [0.801, 1.817, 9.046], [10.457, 5.745, 4.954], [14.32, 13.469, 9.024], [2.02, 3.735, 1.542], [4.681, 3.409, 12.855], [13.937, 13.565, 5.184], [7.16, 13.569, 9.882], [3.257, 9.582, 9.483]]}}, "run_times": ["melt and quench on a learned NEP in LAMMPS, and an anneal on PET-MAD-S 1.6, 6 runs (100 atoms): 1,256 to 1,446 s each on 4 vCPUs (AMD EPYC, Intel Xeon).", "r²SCAN+rVV10 relaxation in VASP, 6 runs (100 atoms): 564 to 2,277 s each on 16 vCPUs (AMD EPYC, Intel Xeon).", "r²SCAN response to a field in VASP, with no result, 3 runs: 102 to 160 s each on 16 vCPUs (AMD EPYC).", "r²SCAN+rVV10 elastic constants in VASP, 5 runs (100 atoms): 1,213 to 2,089 s each on 16 vCPUs (AMD EPYC, Intel Xeon).", "HSE06 levels in VASP, 4 runs (100 atoms): 169 to 195 s each on 16 vCPUs (AMD EPYC, Intel Xeon).", "r²SCAN optical spectrum in VASP, 4 runs (100 atoms): 436 to 1,262 s each on 16 vCPUs (AMD EPYC, Intel Xeon).", "r²SCAN response to a field in VASP (100 atoms): 10,196 s on 16 vCPUs (AMD EPYC).", "r²SCAN+rVV10 elastic constants in VASP, with no result: 1,994 s on 16 vCPUs (AMD EPYC)."]}